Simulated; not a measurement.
{"formula": "YCu2Al4", "space_group": "Pnma", "property": "Bader charges", "method": {"name": "r²SCAN, with Bader's analysis of the density", "program": "our DFT code", "known_error": "In our tests on over 100 crystals, our DFT code's and VASP's mean charges of an element differed by 0.01 e in the median, and by about 0.3 e at most, in perchlorates, where our DFT code's match a calculation with all the electrons."}, "notes": ["Sites are numbered by element in the order of the structure's list, and are given only where an element's atoms differ by 0.05 e or more.", "A Bader charge is not an oxidation state: in a salt it's usually smaller, and in an alloy it also counts how the atoms share the space.", "Our own script averages the atoms' charges, and gives any maximum of the density on a bond between two like atoms of a non-metal or metalloid to those atoms.", "Electrons between the atoms, as in an electride, count as an atom's unless the density has a maximum there."], "structure": {"cell": {"a": 16.812, "b": 4.156, "c": 6.536}, "sites": [["Y", "4c", 0.1375, 0.25, 0.0095], ["Cu", "4c", 0.2199, 0.25, 0.5253], ["Cu", "4c", 0.461, 0.25, 0.7476], ["Al", "4c", 0.0731, 0.25, 0.4961], ["Al", "4c", 0.3059, 0.25, 0.2203], ["Al", "4c", 0.3138, 0.25, 0.8219], ["Al", "4c", 0.4675, 0.25, 0.3297]], "relaxed_in": "r²SCAN", "starting_structure": "a calculated one from the Alexandria database"}, "values": {"mean_charges_e": {"Y": 1.49, "Cu": -2.54, "Al": 0.9}, "charges_of_unlike_sites_e": {"Cu1": -2.77, "Cu2": -2.3, "Al1": 1.2, "Al2": 0.78, "Al3": 1.08, "Al4": 0.52}, "mean_basin_volumes_Å3": {"Y": 15.3, "Cu": 24.8, "Al": 12.3}}, "ground_state": {"method": "r²SCAN", "program": "our DFT code", "energy_above_hull_meV_per_atom": 36, "magnetic_order": "none"}, "run_times": {"this_property": ["Our DFT code, r²SCAN single point with Bader charges (28 atoms, 192 k-points): 38 s on 16 vCPUs (Intel Xeon)."]}}